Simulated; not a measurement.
{"formula": "RbKNpBr6", "space_group": "P-31c", "property": "magnetic ground state among collinear orders", "method": {"name": "r²SCAN+U (U = 1 eV on Np)", "program": "dft", "known_error": "Our tests don't give its error for the magnetic order of a compound of Np or Pu, and it can choose the wrong order, or give one to a crystal that really has none."}, "notes": ["The moments are spins alone, and a site's is that within a sphere whose radius is about 0.4 of its atom's shortest bond.", "The values with spin–orbit coupling rest on a further run, with no atom moved and the spins started along c. All the others leave it out. A small change in an actinide's spin doesn't show that the coupling matters little.", "The moments on neptunium are the spins alone, without the orbital moment, which opposes the spin and is usually as large or larger. The real moments on neptunium, and their order, may be quite different, or they may vanish.", "With spin–orbit coupling a gap in r²SCAN+U is usually too narrow, so it needn't be nearer the real one than the gap without."], "caution": "Some of these results are doubtful; see the notes after them.", "values": {"magnetic_order": "ferromagnetic", "kind_of_order_is_decided_in_this_method": false, "net_moment_μB_per_formula_unit": 3.0, "magnetisation_T": 0.092, "site_moments_μB": {"Np": 2.99}, "with_spin_orbit": {"sizes_of_spin_moments_μB": {"Np": 2.84}, "net_spin_moment_μB_per_formula_unit": 2.88}, "without_it_on_the_same_k_points": {"sizes_of_spin_moments_μB": {"Np": 2.99}, "net_spin_moment_μB_per_formula_unit": 3.0}}, "structure": {"cell": {"a": 8.069, "c": 13.509}, "sites": [["Rb", "2b", 0, 0, 0], ["K", "2c", "1/3", "2/3", 0.25], ["Np", "2d", "2/3", "1/3", 0.25], ["Br", "12i", 0.048, 0.3895, 0.6315]], "relaxed_in": "r²SCAN+U (U = 1 eV on Np)", "starting_structure": "a calculated one from the Alexandria database"}, "ground_state": {"method": "r²SCAN+U", "program": "dft", "energy_above_hull_meV_per_atom": 29}, "notes_on_the_results": {"notes": ["The magnetic order is undecided, since the lowest states are too close to rank with confidence. One of them has opposed spins and no net moment, and the values are for another. The spins lie 8.1 Å or more apart and hardly couple, so they would be paramagnetic at all but the lowest temperatures.", "This is the lowest state found from seven collinear starts. The gap depends on the order: in r²SCAN+U and on the same k-points, another state, with opposed spins and no net moment, has a gap that is 0.12 eV wider.", "The electrons with a U may settle in several states, and this is the lowest that a search found in this cell. A run that starts from free atoms' orbitals, with high parallel spins, ends instead in a metal. That lies 82 meV per atom above the lowest state that a search of the orbitals finds, with both on a starting guess that a learned potential had relaxed and DFT hadn't."]}}